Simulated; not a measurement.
{"formula": "Ga5P3Se3", "space_group": "Pmm2", "property": "Seebeck coefficient against doping and temperature", "of": {"carriers": "electrons"}, "method": {"name": "Boltzmann equation at a constant relaxation time, on r²SCAN's bands with spin–orbit coupling", "program": "The DFT code and BoltzTraP2 26.3.1", "known_error": "In our only tests with gaps over 1 eV in r²SCAN, on three oxides and TiCoSb, whose gaps reach 2.2 eV, it fell short of all 14 measured coefficients, typically by a third. Our checks add no k-points between the lines that a note describes, so a value can occasionally be off by several times what they show, above all where many bands cross near an edge, as in a supercell."}, "notes": ["Each mass is that of one parabolic band with as many electrons and the same conductivity or Seebeck coefficient.", "The values without an axis are for grains of all orientations side by side.", "While one sign of carrier conducts, the coefficient depends on how the relaxation time changes with energy, and not on its length. The second set of values has scattering in proportion to the density of states, which in doped crystals missed measurements by more, nearly always falling short, and sometimes had the wrong sign.", "Doping only moves the Fermi level in the static crystal's bands, which is crude at 10²¹ per cm³. Phonon drag and polarons are left out, and whether the crystal can be so doped or so heated isn't calculated."], "caution": "Some of these results are doubtful; see the notes after them.", "structure": {"cell": {"a": 3.86, "b": 11.578, "c": 5.509}, "sites": [["Ga", "1a", 0, 0, 0], ["Ga", "2g", 0, 0.3365, 0.0084], ["Ga", "2h", 0.5, 0.1632, 0.4969], ["P", "1c", 0.5, 0, 0.7516], ["P", "2g", 0, 0.1667, 0.2493], ["Se", "1b", 0, 0.5, 0.2591], ["Se", "2h", 0.5, 0.3412, 0.7306]], "relaxed_in": "r²SCAN", "starting_structure": "a calculated one, made by putting other elements into a structure from the Materials Project or the Crystallography Open Database and relaxing it with the learned potential PET-OMat"}, "values": {"net_doping_per_cm3": [1e+18, 1e+19, 1e+20, 1e+21], "seebeck_coefficient_microvolt_per_K": {"300 K": [-315, -141, -70, -45], "600 K": [-442, -258, -148, -83], "900 K": [-554, -367, -219, -116]}, "seebeck_coefficient_with_scattering_by_density_of_states_microvolt_per_K": {"300 K": [-262, -90, 6, -16], "600 K": [-349, -160, -20, -19], "900 K": [-418, -225, -63, -17]}, "seebeck_coefficient_by_axis_microvolt_per_K": {"a": {"300 K": [-317, -144, -69, -45], "600 K": [-444, -260, -147, -84], "900 K": [-553, -368, -219, -117]}, "b": {"300 K": [-314, -142, -78, -43], "600 K": [-451, -268, -157, -82], "900 K": [-569, -378, -226, -116]}, "c": {"300 K": [-311, -137, -64, -45], "600 K": [-432, -248, -142, -83], "900 K": [-545, -357, -213, -114]}}, "conductivity_over_relaxation_time_1e18_per_ohm_m_s": {"300 K": [0.12, 1.1, 9.8, 64], "600 K": [0.11, 1.1, 9.0, 62], "900 K": [0.092, 0.9, 8.0, 59]}, "conductivity_over_relaxation_time_by_axis_1e18_per_ohm_m_s": {"a": {"300 K": [0.17, 1.7, 15, 96], "600 K": [0.16, 1.6, 13, 93], "900 K": [0.14, 1.3, 12, 89]}, "b": {"300 K": [0.072, 0.69, 6.6, 46], "600 K": [0.067, 0.66, 6.1, 44], "900 K": [0.061, 0.6, 5.5, 42]}, "c": {"300 K": [0.11, 1.1, 7.9, 52], "600 K": [0.097, 0.93, 7.3, 50], "900 K": [0.079, 0.76, 6.5, 47]}}, "undoped_seebeck_coefficient_microvolt_per_K": {"600 K": -514, "900 K": -384}, "undoped_seebeck_coefficient_with_scattering_by_density_of_states_microvolt_per_K": {"600 K": -866, "900 K": -568}, "undoped_seebeck_coefficient_by_axis_microvolt_per_K": {"a": {"600 K": -263, "900 K": -188}, "b": {"600 K": -1027, "900 K": -787}, "c": {"600 K": -756, "900 K": -581}}, "undoped_conductivity_over_relaxation_time_1e18_per_ohm_m_s": {"600 K": 0.00017, "900 K": 0.0095}, "undoped_conductivity_over_relaxation_time_by_axis_1e18_per_ohm_m_s": {"a": {"600 K": 0.00029, "900 K": 0.017}, "b": {"600 K": 8.1e-05, "900 K": 0.0047}, "c": {"600 K": 0.00013, "900 K": 0.0069}}, "undoped_carriers_of_each_sign_per_cm3": {"600 K": 1200000000000000.0, "900 K": 7.8e+16}, "fermi_level_above_the_conduction_band_bottom_eV": {"300 K": [-0.02, 0.06, 0.24, 0.46], "600 K": [-0.12, 0.01, 0.2, 0.45], "900 K": [-0.25, -0.07, 0.14, 0.43]}, "conductivity_mass_in_electron_masses": {"300 K": [0.24, 0.25, 0.29, 0.44], "600 K": [0.26, 0.27, 0.31, 0.45], "900 K": [0.31, 0.31, 0.35, 0.47]}, "seebeck_mass_in_electron_masses": {"300 K": [0.25, 0.26, 0.52, 1.5], "600 K": [0.34, 0.36, 0.64, 1.5], "900 K": [0.55, 0.58, 0.81, 1.4]}, "highest_power_factor_over_relaxation_time_1e10_W_per_m_K2_s": {"300 K": 13, "600 K": 43, "900 K": 80}, "doping_at_that_power_factor_per_cm3": {"300 K": 9e+20, "600 K": 1e+21, "900 K": 1e+21}, "seebeck_coefficient_at_that_power_factor_microvolt_per_K": {"300 K": -47, "600 K": -85, "900 K": -116}, "with_a_coefficient_of_at_least_100_microvolt_per_K": {"highest_power_factor_over_relaxation_time_1e10_W_per_m_K2_s": {"300 K": 2.5, "600 K": 42}, "doping_at_that_power_factor_per_cm3": {"300 K": 2e+19, "600 K": 6e+20}, "seebeck_coefficient_at_that_power_factor_microvolt_per_K": {"300 K": -101, "600 K": -100}}, "gap_of_these_bands_eV": 1.07}, "ground_state": {"method": "r²SCAN", "program": "dft", "energy_above_hull_meV_per_atom": 6, "magnetic_order": "none"}, "notes_on_the_results": {"notes": ["The bands have a gap of 1.07 eV, against a gap of 1.08 eV without spin–orbit coupling.", "Within 0.3 eV of their bottom, the conduction bands have minima at the zone-boundary point k = (0, 0.5, 0.5) (one valley), at Γ (one valley, 0.13 eV higher), at the zone-boundary point k = (0.5, 0, 0.5) (one valley, 0.23 eV higher) and at a point near k = (0.45, 0.5, 0) (2 valleys, 0.28 eV higher). Here k is in the reciprocal axes of the conventional cell. Valleys with a barrier of under 15 meV between them count as one. Where two bands cross, the interpolation can make the crossing look like a valley.", "The sums count the calculated bands' states within 1.2 eV of the band edges, with BoltzTraP2's limit on the Fermi function's argument (fd._FD_XMAX) set to 60. For the second set, our script finds the mean squared velocity at each energy in bins of 0.005 meV, on up to eight randomly shifted k-meshes.", "BoltzTraP2 interpolated the bands from 400 k-points that symmetry leaves distinct, and misses further points near the edges by about 1 meV. The crystal's lattice planes lie up to 11.6 Å apart, so each k-point near a band edge was put on a line of 12 across the zone, at right angles to those planes. As a check, the sums were repeated with lines of half as many, and with a Fourier series that is smoother from one line to the next, each time with other random shifts. That changes the given tables of Seebeck coefficients and conductivities by 2% or less, with a coefficient's size taken as at least 86 μV/K and at most 500.", "The undoped values hang on the gap, and the coefficient above all on the assumption that electrons and holes have the same relaxation time. At 600 and 900 K they hold only for a perfect crystal, since a real one's defects can outnumber so few carriers. At 300 K so few carriers cross the gap that they aren't given.", "The highest power factor is sought among the dopings of 10¹⁷ to 10²¹ per cm³ that give the coefficient the carriers' own sign, and leave the Fermi level within 0.5 eV of the gap. At 900 K it is still rising at one of those limits. At 300 and 600 K its coefficient is under 100 μV/K in size, so the carriers' own conduction of heat would leave a poor thermoelectric.", "The remaining notes are on the crystal's structure and ground state.", "At its size, the gap in r²SCAN is typically 20 to 40% too narrow, by our tests, and can be under half the real one."]}, "run_times": {"this_property": ["r²SCAN+SOC single point with band energies, 3 runs (11 atoms, 32 k-points): from 22 s (bands at 42 k-points) to 45 s (bands at 106 k-points) on 16 vCPUs (AMD EPYC), summing to 1.8 min.", "r²SCAN+SOC single point with band energies (11 atoms, 32 k-points, bands at 202 k-points): 1.7 min on 16 vCPUs (Intel Xeon).", "BoltzTraP2, band interpolation and Boltzmann transport, 3 runs (11 atoms, 18 bands): from 15 s (281 irreducible k-points) to 18 s (400 irreducible k-points) on 4 vCPUs (AMD EPYC), summing to 49 s.", "BoltzTraP2, band interpolation and search for valleys (11 atoms, 18 bands, 204 irreducible k-points): 3 s on 4 vCPUs (AMD EPYC).", "Together these used 58 vCPU-minutes."]}}